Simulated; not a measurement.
{"formula": "PaHTe2", "space_group": "R3m", "property": "effective masses", "method": {"name": "r²SCAN+rVV10 without spin–orbit coupling or phonons, as the bare bands' conductivity masses, averaged over each edge's carriers at 300 K", "program": "The DFT code and BoltzTraP2 26.3.1"}, "notes": ["A carrier's mass is the harmonic mean over directions.", "The distance to the next band is the least at one k-point, among the states within 0.1 eV of the edge.", "Values are capped at 50 mₑ. A heavier mass is only rough, and the interpolation's noise can make it far too light.", "In reality an actinide's 5f bands are much changed by spin–orbit coupling and by correlation, which are left out, so the figures for any edge that is made of them are only a rough guide.", "Coordinates of k are in the reciprocal axes of the conventional cell.", "The remaining notes are on the crystal's structure and ground state.", "Few compounds of Pa have been made, so a missing competing phase is likelier than usual.", "Without spin–orbit coupling, a narrow gap in r²SCAN+rVV10 of a compound of Sb, Te, Hg or Tl can be too wide as well as too narrow.", "With spin–orbit coupling a gap in r²SCAN+rVV10 is usually too narrow, so it needn't be nearer the real one than the gap without."], "caution": "Some of these results are doubtful; see the notes after them.", "structure": {"cell": {"a": 4.005, "c": 21.947}, "sites": [["Pa", "3a", 0, 0, 0], ["H", "3a", 0, 0, 0.3332], ["Te", "3a", 0, 0, 0.5751], ["Te", "3a", 0, 0, 0.758]], "relaxed_in": "r²SCAN+rVV10", "starting_structure": "a calculated one from the Alexandria database"}, "values": {"electron_mass_mₑ": 4.0, "electron_masses_by_direction_mₑ": {"in the ab plane": 2.6, "along c": "over 50"}, "electron_density_of_states_mass_mₑ": 8.5, "effective_density_of_conduction_states_at_300_K_per_cm3": 6.3e+20, "conduction_bottom_at": "near k = (0.33, 0.34, 0.57)", "distance_to_the_next_conduction_band_eV": 0.19, "hole_mass_mₑ": 0.98, "hole_masses_by_direction_mₑ": {"in the ab plane": 2.1, "along c": 0.47}, "hole_density_of_states_mass_mₑ": 3.4, "effective_density_of_valence_states_at_300_K_per_cm3": 1.6e+20, "valence_top_at": "near k = (0.08, 0.08, 0)", "distance_to_the_next_valence_band_eV": 0.35}, "ground_state": {"method": "r²SCAN+rVV10", "program": "dft", "energy_above_hull_meV_per_atom": 0, "magnetic_order": "none"}, "notes_on_the_results": {"notes": ["Electrons, whose edge lies at a point near k = (0.33, 0.34, 0.57): 2.65 mₑ in the ab plane and 230 along c, with a harmonic mean of 3.95. Their density-of-states mass, with all bands and valleys, is 8.54 mₑ. At the edge's own wavevector, the next band lies 0.32 eV higher. Among the states within 0.1 eV of the edge, that vertical distance falls to about 0.19 eV."], "on_the_method": {"known_error": "We have no test on bands as narrow as its electrons', whose masses depend strongly on the functional, and whose real carriers often hop as small polarons."}}, "run_times": {"this_property": ["r²SCAN+rVV10 single point with band energies, 7 runs (4 atoms, 108 k-points): from 5 s (bands at 1 k-point) to 23 s (bands at 320 k-points) on 4 vCPUs, summing to 89 s.", "BoltzTraP2, band interpolation and Boltzmann transport (4 atoms, 5 bands, 648 irreducible k-points): 41 s on 4 vCPUs (Intel Xeon).", "Together these used 8.7 vCPU-minutes."]}}